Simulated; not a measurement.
{"formula": "TaNb6W", "space_group": "Amm2", "property": "relaxed structure and formation energy", "method": {"name": "r²SCAN", "program": "dft", "known_error": "On alloys and other crystals with few anions or none in our tests, it missed measured formation enthalpies by 0.05 eV per atom and volumes by 1.5% on average. Its competing phases and elements may have used any of our builds. Put on one zero, their energies agreed within 0.13 meV per atom in nine of ten, but about one magnetic run in fifty ended in another state."}, "notes": ["A learned potential took the relaxation's first steps, and DFT finished it. No distortion of lower symmetry was looked for, except any that an order of spins or orbitals brings, so the crystal may be unstable against one.", "The values with spin–orbit coupling rest on a further run, with no atom moved. All the others leave it out.", "The hull is built from a list of measured and predicted phases of these elements, in the same method. Most of those were relaxed by a learned potential and then loosely by DFT, which in a few left the potential's cell as it was.", "In our tests the cohesive energies of 22 transition metals missed by 0.4 eV per atom on average, and a compound carries its elements' errors in proportion.", "The states at the Fermi level are averaged over about 0.1 eV.", "A label such as Nb1 counts that element's sites, in the structure's order.", "The formation energy is relative to bcc Ta, bcc Nb and bcc W."], "caution": "Some of these results are doubtful; see the notes after them.", "structure": {"cell": {"a": 4.636, "b": 6.577, "c": 9.283}, "sites": [["Ta", "2a", 0, 0, 0], ["Nb", "2a", 0, 0, 0.5001], ["Nb", "2b", 0.5, 0, 0.2469], ["Nb", "4d", 0, 0.2456, 0.7498], ["Nb", "4e", 0.5, 0.2474, 0.5001], ["W", "2b", 0.5, 0, 0.7524]], "relaxed_in": "r²SCAN", "before_relaxation": {"source": "a calculated one from the Alexandria database", "space_group": "Amm2", "cell": {"a": 4.634, "b": 6.603, "c": 9.376}, "sites": [["Ta", "2a", 0, 0, 0], ["Nb", "2a", 0, 0, 0.4997], ["Nb", "2b", 0.5, 0, 0.247], ["Nb", "4d", 0, 0.2456, 0.7497], ["Nb", "4e", 0.5, 0.2477, 0.4999], ["W", "2b", 0.5, 0, 0.7521]]}}, "values": {"formation_energy_eV_per_atom": -0.003, "energy_above_hull_meV_per_atom": 24, "cohesive_energy_eV_per_atom": 6.82, "band_gap_eV": 0.0, "states_at_fermi_level_per_eV_per_atom": 1.16, "unenhanced_sommerfeld_coefficient_mJ_per_K2_per_mol_of_atoms": 2.74, "density_g_per_cm3": 10.82, "volume_Å3_per_atom": 17.69, "magnetic_order": "none", "formation_energy_with_spin_orbit_eV_per_atom": -0.001, "band_gap_with_spin_orbit_eV": 0.0, "states_at_fermi_level_with_spin_orbit_per_eV_per_atom": 1.17, "dimensions_of_bonding": 3, "is_polar": true, "nearest_neighbours_Å": {"Nb–Nb": 2.82, "Nb–W": 2.83, "Ta–Nb": 2.83}, "neighbours": {"Ta": "12 Nb (8 at 2.83 to 2.86 and 4 at 3.26 to 3.29 Å) and 2 W at 3.26 Å", "Nb1": "10 Nb (8 at 2.82 to 2.86 and 2 at 3.30 Å), 2 Ta at 3.29 Å and 2 W at 3.29 Å", "Nb2": "10 Nb (2 at 2.83, 6 at 2.86 and 2 at 3.30 Å), 2 Ta at 3.26 Å and 2 W at 3.29 Å", "Nb3": "10 Nb (4 at 2.82 to 2.86 and 6 at 3.23 to 3.35 Å), 2 W at 2.83 Å and 2 Ta at 2.83 and 2.86 Å", "Nb4": "10 Nb (4 at 2.83 to 2.86 and 6 at 3.25 to 3.32 Å), 2 W at 2.84 and 2.85 Å and 2 Ta at 2.85 Å", "W": "12 Nb (8 at 2.83 to 2.85 and 4 at 3.29 Å) and 2 Ta at 3.26 Å"}, "lowest_mixture_of_other_formulas": [{"formula": "Nb", "share_of_atoms": 0.75}, {"formula": "TaW", "space_group": "Imma", "share_of_atoms": 0.25, "formation_energy_eV_per_atom": -0.107, "structure_is_from": "OQMD"}], "energy_above_that_mixture_meV_per_atom": 24}, "notes_on_the_results": {"notes": ["Another structure of this formula, one from OQMD in space group P4/mmm, lies 5 meV per atom below the crystal. That structure has a formation energy of −0.008 eV per atom and 17.7 Å³ per atom, and is listed with 8 atoms in its primitive cell. On its own mesh of k-points, that structure's gap is zero in r²SCAN.", "No lower state came from starting with parallel or opposed spins."]}, "run_times": {"relaxation_and_ground_state": ["The learned potential PET-MAD, first guess at the structure, which DFT may not use (8 atoms): 11 s on 4 vCPUs (AMD EPYC).", "r²SCAN single point, 20 runs (8 atoms): from 14 s (216 k-points, light settings) to 54 s (216 k-points, spin-polarised, light settings) on 4 vCPUs (Intel Xeon), summing to 12 min.", "r²SCAN relaxation, 2 runs (8 atoms): 10 s (256 k-points, 5 steps) and 11 s (648 k-points, 4 steps) on 16 vCPUs (AMD EPYC).", "r²SCAN single point with band energies (8 atoms, 288 k-points, bands at 260 k-points): 34 s on 16 vCPUs (Intel Xeon).", "r²SCAN single point with density of states (8 atoms, 175 k-points, 1,400-point k-mesh for the density of states): 8 s on 16 vCPUs (AMD EPYC).", "r²SCAN+SOC single point with density of states (8 atoms, 175 k-points, 1,400-point k-mesh for the density of states): 21 s on 16 vCPUs (AMD EPYC).", "Together these used 72 vCPU-minutes."]}}